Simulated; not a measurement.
{"formula": "C12H7Br2N", "space_group": "P2_1", "property": "band gap", "method": {"name": "HSE06, without phonons or spin–orbit coupling, but for the values that name the coupling", "program": "dft", "known_error": ""}, "notes": ["HSE06's band edges were sought on its k-mesh, at points where the ground state's bands lie at or near their edges, and where its own levels pointed to a narrower gap. So a place that symmetry doesn't fix is usually taken from those bands, and is only rough.", "Coordinates of k are in the reciprocal axes of the conventional cell."], "values": {"band_gap_eV": 3.61, "gap_type": "indirect", "valence_top_at": "near k = (0.24, 0, 0.47)", "conduction_bottom_at": "zone-boundary point k = (0.5, 0, 0)", "least_direct_gap_eV": 3.67, "least_direct_gap_at": "zone-boundary point k = (0.5, 0, 0)", "band_gap_with_spin_orbit_eV": 3.61}, "structure": {"cell": {"a": 3.864, "b": 10.93, "c": 11.803, "beta": 89.71}, "sites": [["C", "2a", 0.0478, 0, 0.4309], ["C", "2a", 0.0796, 0.9218, 0.8417], ["C", "2a", 0.1105, 0.9515, 0.5378], ["C", "2a", 0.126, 0.9156, 0.7249], ["C", "2a", 0.1511, 0.9329, 0.3369], ["C", "2a", 0.1936, 0.8238, 0.9063], ["C", "2a", 0.2788, 0.8372, 0.552], ["C", "2a", 0.2876, 0.8142, 0.672], ["C", "2a", 0.3222, 0.8213, 0.3511], ["C", "2a", 0.3537, 0.7239, 0.8537], ["C", "2a", 0.3908, 0.772, 0.4567], ["C", "2a", 0.4059, 0.7171, 0.7381], ["H", "2a", 0.0487, 0.499, 0.1187], ["H", "2a", 0.0812, 0.5871, 0.5796], ["H", "2a", 0.1025, 0.5761, 0.3415], ["H", "2a", 0.0996, 0.9668, 0.2524], ["H", "2a", 0.1553, 0.8241, 0.9973], ["H", "2a", 0.4691, 0.1865, 0.5349], ["H", "2a", 0.467, 0.1387, 0.2996], ["N", "2a", 0.0263, 0.9975, 0.6427], ["Br", "2a", 0.467, 0.7353, 0.2185], ["Br", "2a", 0.4931, 0.0909, 0.055]], "relaxed_in": "r²SCAN+rVV10", "starting_structure": "a measured one from the Crystallography Open Database"}, "ground_state": {"method": "r²SCAN+rVV10", "program": "dft", "energy_above_hull_meV_per_atom": 238, "band_gap_eV": 2.91, "magnetic_order": "none"}, "notes_on_the_results": {"notes": ["Spin–orbit coupling doesn't change the gap in r²SCAN on this structure, and so is taken not to change HSE06's.", "The remaining notes are on the crystal's structure and ground state.", "Its volume ends 5% smaller than in the measured structure from which it began. The calculation leaves out thermal and zero-point expansion."]}, "run_times": {"this_property": ["HSE06 single point with band energies (44 atoms, 24 k-points, bands at 5 k-points): 35 s on 32 vCPUs (AMD EPYC).", "r²SCAN single point (44 atoms, 20 k-points): 19 s on 4 vCPUs (AMD EPYC).", "r²SCAN single point (44 atoms, 90 k-points): 20 s on 16 vCPUs (AMD EPYC).", "r²SCAN single point with band energies, 3 runs (44 atoms, 20 k-points): from 10 s (bands at 17 k-points) to 34 s (bands at 76 k-points) on 16 vCPUs (AMD EPYC), summing to 60 s.", "r²SCAN+SOC single point with band energies (44 atoms, 20 k-points, with a search for the band edges over many further k-points): 95 s on 16 vCPUs (AMD EPYC).", "Together these used 67 vCPU-minutes.", "Of these, the runs added for a study of the band edges with spin–orbit coupling (methods run: r²SCAN, r²SCAN+SOC) used 48 vCPU-minutes.", "A calculation may also rest on runs that weren't added for it."]}}